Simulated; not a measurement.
{"material": "amorphous SiO₂/largely crystalline HfO₂ with an oxide layer of 50% La and 50% Zr, at 3.6×10¹⁴ cations/cm²", "family": "thinner and thicker dipole layers between amorphous silica and largely crystalline hafnia", "design": {"dopant": "La", "codopant": "Zr", "share": 50, "cations": 4}, "added_cations_1e14_per_cm2": {"La": 1.81, "Zr": 1.81}, "method": "Learned potentials made this structure. NEP89 quenched the two films, and PET-MAD relaxed them, and then, with every mass set to 25 u, melted the middle of the stack at 5000 K, held it at 3200 K for 4.5 ps, cooled it to 1400 K in 9 ps and then to 100 K, and relaxed it. r²SCAN at 500 eV (PAW, Γ point, dipole correction) then relaxed it for up to 12 steps, towards 0.12 eV/Å. Atoms tagged 0 stayed where the potentials put them, and those tagged 2 moved as one body. The undoped stacks' and crystalline oxides' values were calculated beforehand in the DFT code, with the same PAW files. A threshold shift is the vacuum step of a blank, which is the same stack with a layer of HfO₂, less this stack's. The blank's layer has as many cations as this one. What HSE06 adds to the blank is taken from a blank with eight. No cell was tested for whether bonds still join the silica to the hafnia.", "check_against_measurements": "At this dose the method failed its check. With La, Al and Y, mean shifts from the blank were 0.165 V off, where predicting no shift gives 0.166, though the three came out in the measured order. From the stack with no layer, which wasn't the check's zero, they were 0.05 V off. The measured values were interpolated or scaled from other doses, and the other elements and quantities are unchecked at this one. Measured with La alone, in other stacks: −55 mV for each 10¹⁴/cm² (Suarez-Segovia et al., IEEE Electron Device Letters), and −0.35 V from a cap of unknown dose (Sato et al., VLSI Symposium 2008). No measured shift was compared for Zr.", "limits": "There is no silicon channel, gate metal or fixed charge, and the layer was put at the interface by hand. The potentials have no explicit long-range electrostatics. PET-MAD's energies favour large dipoles more than r²SCAN's do, so it probably exaggerates differences between layers. The slab's free faces can set its gap. The melt's height is fixed by an assumed volume for each oxide, which the added thickness mostly repeats.", "note": "This is one small glass. Its step scatters from glass to glass by 0.6 to 1.2 V, depending on the layer, so only the mean of many is a prediction. A state's shares are as the DFT code divides it among the atoms, and another division would give other shares.", "zero_of_the_shifts": "The blank only adds HfO₂ to HfO₂, which should shift nothing, yet its vacuum step lies 0.21 ± 0.05 V from that of the stack with no layer, for an unknown cause. So the zero of these shifts is unsure by about that much, and those from the blank were mostly more negative than the measured ones.", "threshold_shift_of_all_cells_V": {"mean": -0.257, "standard_error": 0.071, "cells": 127, "mean_from_the_stack_with_no_layer": -0.046}, "r2SCAN": {"vacuum_step_hafnia_less_silica_eV": -0.149, "slab_gap_eV": 3.716, "highest_filled_state_shares": {"O": 0.96, "Si": 0.0, "Hf": 0.04, "La": 0.0, "Zr": 0.0}, "lowest_empty_state_shares": {"O": 0.49, "Si": 0.04, "Hf": 0.41, "La": 0.02, "Zr": 0.04}, "threshold_shift_V": -1.806, "largest_force_left_eV_per_angstrom": 0.086, "dopants": {"La": {"effective_coordination_number": 5.27, "oxygen_bond_angstrom": 2.415, "share_of_its_oxygens_on_Si": 0.54, "share_of_its_oxygens_on_Hf": 0.69}, "Zr": {"effective_coordination_number": 4.98, "oxygen_bond_angstrom": 2.069, "share_of_its_oxygens_on_Si": 0.64, "share_of_its_oxygens_on_Hf": 0.36}}, "Si_O_Si_bridges": 41, "oxygens_on_one_Si": 14, "O_O_bonds": 0}, "structure_from_the_learned_potentials": {"cell_angstrom": [10.5, 10.5, 28.0], "elements": "O O O O O Si O Si O O O O Si O Si O Si O Si O O O O Si O Si Si Si O Si O O O Si O Si Si O Si Si O O Si O O Si O Si O O O O O O O Si Si O O O O Si O O O O O O Si O O Si O O O O Hf O Hf Hf Hf Hf O O O O O O O Hf O O O O O O Hf O Hf Hf O O O O O O Hf O O O O Hf O Hf O O O Hf O Hf O O O O Hf O O O O O Hf Hf Hf O O Hf Hf O O Hf O Hf Hf Hf O O La O Zr La O O O O Zr", "tags": "11101000101010011001111111101001000111111101001000110011101000000100001011211122222121222121112122121111212211212121222222112212221211111211211211111111111", "positions_angstrom": [[7.876, 9.746, 10.894], [2.653, 7.644, 9.995], [7.204, 7.674, 12.442], [7.817, 4.798, 8.117], [1.08, 2.349, 15.669], [1.522, 1.25, 6.366], [5.402, 3.393, 7.86], [4.64, 0.647, 6.497], [9.569, 1.375, 14.601], [2.52, 8.545, 5.546], [4.134, 4.632, 9.947], [1.077, 5.396, 6.847], [4.387, 0.647, 9.552], [9.558, 6.74, 8.078], [8.636, 4.002, 6.96], [9.356, 1.106, 9.479], [3.23, 7.973, 11.491], [3.071, 0.876, 6.252], [10.462, 2.067, 8.719], [3.476, 6.813, 12.605], [2.205, 9.05, 12.14], [7.368, 6.644, 9.67], [3.058, 10.186, 9.501], [10.204, 6.079, 11.609], [0.329, 2.842, 12.89], [0.565, 8.948, 12.149], [1.051, 3.45, 11.547], [1.106, 8.886, 6.263], [7.315, 2.419, 14.29], [4.436, 5.568, 5.865], [0.708, 10.421, 5.803], [0.598, 2.868, 10.08], [4.964, 9.688, 5.863], [10.241, 6.297, 6.658], [1.336, 2.779, 5.76], [6.993, 8.929, 15.037], [3.998, 3.332, 11.021], [6.844, 9.296, 16.57], [8.207, 1.178, 13.716], [9.021, 0.342, 10.897], [5.191, 3.661, 12.058], [9.424, 5.35, 10.37], [2.011, 4.146, 6.393], [8.466, 1.34, 12.135], [1.316, 8.785, 7.89], [4.153, 4.334, 8.344], [2.628, 3.218, 11.822], [5.995, 3.208, 6.336], [0.04, 7.7, 5.88], [4.352, 5.691, 7.486], [0.17, 7.599, 11.315], [0.08, 8.822, 13.69], [7.597, 3.036, 6.23], [9.241, 5.176, 5.991], [10.449, 10.242, 11.416], [0.595, 1.877, 14.176], [7.902, 6.649, 13.485], [9.753, 3.099, 7.702], [9.37, 6.165, 13.001], [5.626, 4.54, 5.471], [3.855, 8.33, 7.785], [4.02, 8.399, 6.155], [4.667, 7.1, 5.419], [5.421, 1.825, 5.731], [1.115, 1.322, 7.911], [5.493, 0.288, 10.61], [2.792, 3.655, 7.746], [5.012, 0.698, 8.081], [2.661, 8.774, 8.807], [3.067, 4.83, 5.351], [3.94, 2.15, 9.948], [8.626, 5.834, 9.046], [9.715, 2.947, 17.71], [1.944, 5.701, 19.048], [2.218, 1.965, 22.648], [4.27, 7.271, 16.673], [2.405, 6.452, 17.268], [3.508, 1.22, 16.559], [7.468, 8.362, 22.221], [2.217, 5.776, 21.126], [0.468, 8.364, 22.224], [0.468, 3.112, 22.223], [7.468, 6.889, 20.833], [1.793, 0.223, 18.891], [0.467, 9.614, 20.639], [5.823, 0.203, 18.964], [0.469, 1.641, 20.833], [5.719, 7.218, 22.647], [0.468, 4.364, 20.64], [8.181, 3.043, 16.25], [9.216, 9.656, 22.594], [3.91, 2.933, 14.687], [7.926, 7.518, 14.937], [8.871, 8.516, 18.324], [9.217, 1.965, 22.647], [1.377, 4.76, 16.714], [3.969, 8.362, 22.224], [7.467, 1.64, 20.833], [0.482, 4.374, 18.53], [5.717, 5.776, 21.125], [1.827, 2.76, 18.287], [2.216, 8.24, 18.222], [0.447, 10.069, 16.734], [9.453, 5.68, 18.921], [2.218, 7.216, 22.649], [9.543, 0.396, 18.917], [5.717, 0.527, 21.123], [9.218, 7.216, 22.648], [6.291, 3.814, 16.138], [0.227, 7.439, 16.904], [3.966, 4.362, 20.642], [0.362, 9.008, 18.597], [7.467, 9.613, 20.637], [0.484, 1.352, 17.741], [3.966, 9.612, 20.64], [7.746, 1.318, 17.07], [2.215, 9.657, 22.597], [2.217, 0.527, 21.124], [0.468, 6.89, 20.834], [9.218, 0.528, 21.122], [5.718, 1.966, 22.648], [5.717, 4.408, 22.599], [8.713, 4.992, 16.229], [5.593, 8.574, 14.305], [7.468, 3.112, 22.224], [3.968, 1.64, 20.834], [6.997, 5.295, 13.374], [3.967, 6.889, 20.837], [7.466, 4.363, 20.64], [2.215, 4.407, 22.6], [7.617, 10.234, 18.252], [9.218, 5.777, 21.124], [5.501, 5.598, 16.772], [6.81, 6.45, 17.896], [7.594, 10.159, 14.027], [5.667, 3.806, 14.077], [3.916, 7.407, 14.547], [9.217, 4.406, 22.597], [3.868, 4.738, 17.413], [1.028, 8.649, 15.389], [5.718, 9.658, 22.596], [2.82, 3.209, 16.547], [8.727, 6.631, 17.368], [3.968, 3.112, 22.224], [5.012, 0.451, 13.287], [4.8, 8.379, 11.274], [3.907, 9.859, 18.049], [1.694, 0.8, 13.727], [3.551, 0.769, 14.507], [5.916, 6.149, 11.149], [0.94, 5.06, 11.736], [4.885, 5.601, 14.779], [2.082, 6.922, 15.197], [2.989, 9.308, 15.138], [6.189, 9.663, 12.057]]}, "structure_after_r2SCAN": {"cell_angstrom": [10.5, 10.5, 28.0], "elements": "O O O O O Si O Si O O O O Si O Si O Si O Si O O O O Si O Si Si Si O Si O O O Si O Si Si O Si Si O O Si O O Si O Si O O O O O O O Si Si O O O O Si O O O O O O Si O O Si O O O O Hf O Hf Hf Hf Hf O O O O O O O Hf O O O O O O Hf O Hf Hf O O O O O O Hf O O O O Hf O Hf O O O Hf O Hf O O O O Hf O O O O O Hf Hf Hf O O Hf Hf O O Hf O Hf Hf Hf O O La O Zr La O O O O Zr", "tags": "11101000101010011001111111101001000111111101001000110011101000000100001011211122222121222121112122121111212211212121222222112212221211111211211211111111111", "positions_angstrom": [[7.948, 9.61, 10.764], [2.647, 7.574, 9.913], [7.322, 7.529, 12.35], [7.817, 4.798, 8.117], [1.22, 2.123, 15.5], [1.522, 1.25, 6.366], [5.402, 3.393, 7.86], [4.64, 0.647, 6.497], [9.637, 1.258, 14.483], [2.52, 8.545, 5.546], [4.108, 4.6, 9.94], [1.077, 5.396, 6.847], [4.418, 0.603, 9.555], [9.558, 6.74, 8.078], [8.636, 4.002, 6.96], [9.359, 1.064, 9.4], [3.29, 7.837, 11.382], [3.071, 0.876, 6.252], [10.462, 2.067, 8.719], [3.587, 6.622, 12.412], [2.252, 8.864, 12.097], [7.376, 6.659, 9.635], [3.081, 10.152, 9.534], [10.248, 6.0, 11.546], [0.354, 2.802, 12.834], [0.606, 8.848, 12.022], [1.094, 3.406, 11.51], [1.106, 8.886, 6.263], [7.379, 2.255, 14.113], [4.436, 5.568, 5.865], [0.708, 10.421, 5.803], [0.616, 2.832, 10.058], [4.964, 9.688, 5.863], [10.241, 6.297, 6.658], [1.336, 2.779, 5.76], [7.02, 8.784, 14.871], [4.012, 3.279, 10.982], [6.769, 9.166, 16.383], [8.286, 1.015, 13.59], [9.086, 0.211, 10.768], [5.27, 3.554, 11.939], [9.398, 5.279, 10.352], [2.011, 4.146, 6.393], [8.571, 1.185, 12.023], [1.316, 8.785, 7.89], [4.153, 4.334, 8.344], [2.663, 3.163, 11.81], [5.995, 3.208, 6.336], [0.04, 7.7, 5.88], [4.352, 5.691, 7.486], [0.174, 7.512, 11.197], [0.062, 8.767, 13.542], [7.597, 3.036, 6.23], [9.241, 5.176, 5.991], [10.548, 10.125, 11.212], [0.665, 1.736, 14.022], [7.992, 6.491, 13.397], [9.753, 3.099, 7.702], [9.494, 6.061, 12.98], [5.626, 4.54, 5.471], [3.855, 8.33, 7.785], [4.02, 8.399, 6.155], [4.667, 7.1, 5.419], [5.421, 1.825, 5.731], [1.115, 1.322, 7.911], [5.575, 0.243, 10.556], [2.792, 3.655, 7.746], [5.012, 0.698, 8.081], [2.661, 8.774, 8.807], [3.067, 4.83, 5.351], [3.943, 2.097, 9.928], [8.626, 5.834, 9.046], [9.794, 2.758, 17.464], [1.994, 5.52, 18.776], [2.285, 1.731, 22.365], [4.339, 7.109, 16.446], [2.47, 6.241, 17.008], [3.628, 1.031, 16.352], [7.535, 8.129, 21.938], [2.283, 5.542, 20.843], [0.535, 8.13, 21.941], [0.535, 2.878, 21.94], [7.535, 6.656, 20.55], [1.862, -0.002, 18.618], [0.534, 9.38, 20.356], [5.872, 0.018, 18.71], [0.535, 1.407, 20.55], [5.786, 6.984, 22.364], [0.535, 4.13, 20.358], [8.25, 2.863, 16.058], [9.283, 9.423, 22.311], [3.979, 2.781, 14.51], [7.959, 7.373, 14.846], [8.918, 8.349, 17.991], [9.284, 1.731, 22.364], [1.47, 4.544, 16.448], [4.035, 8.129, 21.941], [7.534, 1.406, 20.55], [0.547, 4.179, 18.273], [5.784, 5.542, 20.842], [1.898, 2.568, 18.083], [2.239, 8.05, 17.881], [0.496, 9.89, 16.48], [9.519, 5.484, 18.64], [2.284, 6.982, 22.366], [9.609, 0.185, 18.66], [5.784, 0.293, 20.84], [9.284, 6.982, 22.366], [6.35, 3.637, 15.974], [0.262, 7.23, 16.628], [4.032, 4.128, 20.359], [0.408, 8.802, 18.341], [7.534, 9.38, 20.354], [0.56, 1.149, 17.52], [4.033, 9.379, 20.357], [7.826, 1.126, 16.832], [2.282, 9.424, 22.314], [2.284, 0.294, 20.841], [0.535, 6.657, 20.551], [9.285, 0.294, 20.839], [5.784, 1.733, 22.365], [5.784, 4.174, 22.316], [8.781, 4.819, 15.946], [5.655, 8.436, 14.078], [7.534, 2.878, 21.941], [4.035, 1.406, 20.551], [7.111, 5.13, 13.242], [4.034, 6.655, 20.554], [7.532, 4.129, 20.357], [2.282, 4.173, 22.317], [7.668, 10.051, 18.03], [9.285, 5.543, 20.841], [5.577, 5.438, 16.562], [6.88, 6.286, 17.678], [7.686, 9.999, 13.897], [5.743, 3.626, 13.947], [3.987, 7.252, 14.366], [9.284, 4.172, 22.314], [3.951, 4.579, 17.208], [1.087, 8.467, 15.186], [5.785, 9.424, 22.313], [2.936, 3.02, 16.39], [8.789, 6.442, 17.101], [4.035, 2.878, 21.942], [5.124, 0.331, 13.175], [4.844, 8.294, 11.157], [3.997, 9.629, 17.777], [1.741, 0.684, 13.473], [3.595, 0.619, 14.319], [5.972, 6.02, 11.117], [1.009, 5.015, 11.627], [4.982, 5.456, 14.567], [2.152, 6.749, 14.936], [3.056, 9.152, 14.937], [6.268, 9.533, 11.937]]}, "run_times": ["melt and quench of 2 cells with the learned potential PET-MAD, 64 runs (155 atoms): 3,767 to 5,596 s each on 4 vCPUs (AMD EPYC, Intel Xeon).", "r²SCAN relaxation, 128 runs (155 atoms): 109 to 782 s each on 16 vCPUs (AMD EPYC, Intel Xeon).", "HSE06 single point, 3 runs (155 atoms): 532 to 714 s each on 16 vCPUs (AMD EPYC, Intel Xeon)."]}